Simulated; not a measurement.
{"formula": "LaY2Co", "space_group": "Cmcm", "property": "magnetic ground state among collinear orders", "method": {"name": "r²SCAN", "program": "dft", "known_error": "On metals of V to Ni other than oxides and halides in our tests, it told rightly whether a magnet has a net moment or is an antiferromagnet in 82 of 96, made strong magnets' net moments 14% too large on average, and gave moments to 13 of 22 that have no magnetic order. Its competing phases and elements may have used any of our builds. Put on one zero, their energies agreed within 0.13 meV per atom in nine of ten, but about one magnetic run in fifty ended in another state."}, "notes": ["The moments are spins alone, and a site's is that within a sphere whose radius is about 0.4 of its atom's shortest bond.", "r²SCAN puts the magnetic metals Cr, Fe and Co too low in energy beside many of their compounds, so one that has been made can seem unstable, most of all where that element is among its competing phases.", "Plain r²SCAN's moments in the antiferromagnetic metals that we tested were about right where the measured ones are large, but 1 to 2 μB too high where those are about 2 μB or less. Plain r²SCAN also gives moments, small or large, to many metals that have no magnetic order."], "caution": "Some of these results are doubtful; see the notes after them.", "structure": {"cell": {"a": 3.656, "b": 12.396, "c": 9.805}, "sites": [["La", "4c", 0, 0.0934, 0.25], ["Y", "8f", 0, 0.3558, 0.078], ["Co", "4c", 0, 0.7446, 0.25]], "relaxed_in": "r²SCAN", "starting_structure": "a calculated one from the Alexandria database"}, "values": {"magnetic_order": "antiferromagnetic", "kind_of_order_is_decided_in_this_method": false, "net_moment_μB_per_formula_unit": 0.0, "site_moments_μB": {"Y": [0.05, -0.05], "Co": [0.24, -0.24]}, "list_of_orders": [{"order": "the ground state's order (spins opposed in all of the Co–Co pairs at 6.46 Å)", "energy_meV_per_magnetic_atom": -2.5}, {"order": "no moments", "energy_meV_per_magnetic_atom": 0}]}, "ground_state": {"method": "r²SCAN", "program": "dft", "energy_above_hull_meV_per_atom": 61}, "notes_on_the_results": {"notes": ["By their coarse meshes of k-points, the list's energies can be several meV off.", "Another structure of this formula, one from Alexandria in space group Pnma, lies 49 meV per atom below the crystal.", "The magnetic order is undecided, since the lowest states are too close to rank with confidence. The values are for one of them. Spins are parallel out to 5.23 Å, and opposed in all of the Co–Co pairs at 6.46 Å and in none at 7.31 Å. The spins form alternating (010) layers, 6.2 Å apart. DFT often gives a metal weak moments that the real one lacks, so this one's may not be real.", "This is the lowest state found from eight collinear starts. The list's distances and energies, per Co, are from rougher runs with fewer k-points, on the structure relaxed from parallel spins. With the full k-points, and relaxed only where that promised a gain, this state lies 2.3 meV per Co below parallel spins. Relaxing this order promised next to no gain, so its structure is the one to which the parallel start relaxed."]}}